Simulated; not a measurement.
{"formula": "Sr2AgNpO6", "space_group": "C2/m", "property": "magnetic ordering temperature, exchange couplings and magnons", "method": {"name": "r²SCAN fit to collinear orders' energies, with a classical Monte Carlo", "program": "The DFT code and UppASD 6.0.2", "known_error": "Our tests had too few crystals with such spins to give its error."}, "notes": ["The Curie–Weiss temperature is much rougher than an ordering temperature, and can have the wrong sign where couplings compete.", "With the same couplings, quantum spins S would have mean-field and Curie–Weiss temperatures (S + 1)/S times as large as these classical ones.", "The remaining notes are on the crystal's structure and ground state.", "A partly filled 5f shell has several states in r²SCAN, and a calculation can end in one that is up to 0.1 eV per atom above the lowest, with another gap and another ranking of the magnetic orders.", "The ground state's moments on neptunium are the spins alone, without the orbital moments that spin–orbit coupling brings. The real moments on neptunium, and their order, may be quite different, or they may vanish.", "r²SCAN puts the filled 5f levels of neptunium too high and the empty ones too low, so the real gap may be much wider than r²SCAN's, as it was by 1.5 to 2 eV in our tests of three dioxides.", "r²SCAN can choose the wrong magnetic order, or give one to a crystal that really has none."], "caution": "Some of these results are doubtful; see the notes after them.", "values": {"neel_temperature_K": null}, "structure": {"cell": {"a": 10.745, "b": 5.763, "c": 5.822, "beta": 123.21}, "sites": [["Ag", "2a", 0, 0, 0], ["Sr", "4i", 0.2518, 0, 0.7241], ["Np", "2d", 0, 0.5, 0.5], ["O", "4i", 0.292, 0, 0.1837], ["O", "8j", 0.0635, 0.2506, 0.3183]], "relaxed_in": "r²SCAN", "starting_structure": "a calculated one from the Alexandria database"}, "ground_state": {"method": "r²SCAN", "program": "dft", "energy_above_hull_meV_per_atom": 48, "magnetic_order": "antiferromagnetic"}, "notes_on_the_results": {"notes": ["Because of the f moments of Np, none of the figures below is given as a value.", "The couplings are from the energies of collinear orders, with the relaxed crystal held. 24 runs were made, in cells of up to 20 atoms, of which 6 are left out, for moments that changed their sizes or directions. The k-meshes have 60 to 125 points.", "They are fitted to E = −Σ J e·e over pairs of unit vectors, so a positive J favours parallel spins. There are 7 couplings, out to 6.1 Å, which take in those of longer bonds. Of the couplings, 4 are too small to tell from none, and taken as none. The fit has no separate term for one bond within that reach, at 6.07 Å, so its coupling is either missing or taken in by others. The fit misses the energies by 0.98 meV per spin, where those energies span 53 meV per spin. So large a misfit could hide weak couplings that matter, so the results are rough. The spins are Ag 1.0 and Np 1.0 μB, by the orders' net moments. Divalent silver is like divalent copper, for which KCuF₃ came out over four times too warm, and it has hardly been tested here. Spin–orbit coupling is left out, and the functional describes the f moments of Np badly, so what follows may be far from the truth.", "The chief couplings in meV, each with the first atom's number of such neighbours: Ag–Np +13.0 (4 at 4.10 Å); Ag–Ag −8.6 (2 at 5.76 Å), −3.2 (2 at 5.82 Å).", "All of one atom's couplings add up to: Ag +28.5, Np +52.1 meV.", "In the model this order is stable against every small turn, so no spiral, canting or other order lies lower.", "In a classical Monte Carlo (UppASD) it orders at 53 K, against 161 K in mean field. In one direction its order has next to no stiffness, since its layers or chains are hardly coupled or since couplings cancel, and a lone layer or chain of such spins never quite orders. So the Monte Carlo's figure is only an estimate: the temperature at which the order spreads across the finite sample that was simulated, or across one of its layers. Whether and where the real crystal orders would depend on its anisotropy and on quantum fluctuations, which are left out. The Curie–Weiss temperature is +158 K for these classical spins.", "Magnons, by UppASD's linear spin-wave theory without anisotropy: their band is 208 meV wide, and a softer mode lies below the long waves, so no speed is given for them."]}, "run_times": {"this_property": ["r²SCAN single point, 22 runs (20 atoms, spin-polarised): from 20 s (64 k-points) to 81 s (75 k-points) on 16 vCPUs (Intel Xeon), summing to 17 min.", "r²SCAN single point, 2 runs (10 atoms, 5×5×5 k-mesh, spin-polarised): 54 to 73 s each on 4 vCPUs (Intel Xeon).", "UppASD, classical Heisenberg Monte Carlo temperature scan with the model's ground state and spin waves (4 spins and 12 couplings per cell, supercells of some thousands of spins): 29 s on 16 vCPUs (AMD EPYC).", "Together these used 4.8 vCPU-hours."]}}